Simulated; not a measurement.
{"formula": "CuUCl6", "space_group": "C2/m", "property": "Bader charges", "method": {"name": "r²SCAN+U+rVV10 (U = 3 eV on Cu), with Bader's analysis of the density", "program": "our DFT code", "known_error": "In our tests on over 100 crystals, our DFT code's and VASP's mean charges of an element differed by 0.01 e in the median, and by about 0.3 e at most, in perchlorates, where our DFT code's match a calculation with all the electrons."}, "notes": ["A Bader charge is not an oxidation state: in a salt it's usually smaller, and in an alloy it also counts how the atoms share the space.", "Our own script averages the atoms' charges, and gives any maximum of the density on a bond between two like atoms of a non-metal or metalloid to those atoms.", "The values leave out spin–orbit coupling.", "The remaining notes are on the crystal's structure and ground state.", "The crystal lies 15 meV per atom above another structure of this formula, one built by analogy with a form of RbUCl₆, in space group Cm.", "A partly filled 5f shell has several states in r²SCAN, and a calculation can end in one that is up to 0.1 eV per atom above the lowest, with another gap and another ranking of the magnetic orders. In our tests against measurement, r²SCAN bound uranium's fluorides and chlorides too strongly, by 0.06 to 0.24 eV per atom, and most at its highest valences.", "The ground state's moments on uranium are the spins alone, without the orbital moments that spin–orbit coupling brings. The real moments on uranium, and their order, may be quite different, or they may vanish.", "r²SCAN puts the filled 5f levels of uranium too high and the empty ones too low, so the real gap may be much wider than r²SCAN's, as it was by 1.5 to 2 eV in our tests of three dioxides.", "With spin–orbit coupling a gap in r²SCAN+U+rVV10 is usually too narrow, so it needn't be nearer the real one than the gap without.", "r²SCAN+U+rVV10 can choose the wrong magnetic order, or give one to a crystal that really has none."], "caution": "The crystal's structure or ground state is in some doubt; see the notes after the results.", "structure": {"cell": {"a": 6.241, "b": 11.01, "c": 6.239, "beta": 110.77}, "sites": [["Cu", "2a", 0, 0, 0], ["U", "2d", 0, 0.5, 0.5], ["Cl", "4i", 0.2549, 0, 0.7445], ["Cl", "8j", 0.2428, 0.1614, 0.2422]], "relaxed_in": "r²SCAN+U+rVV10 (U = 3 eV on Cu)", "starting_structure": "a calculated one from the Alexandria database"}, "values": {"mean_charges_e": {"Cu": 0.73, "U": 2.48, "Cl": -0.54}, "mean_basin_volumes_Å3": {"Cu": 12.1, "U": 17.2, "Cl": 28.5}}, "ground_state": {"method": "r²SCAN+U+rVV10", "program": "our DFT code", "energy_above_hull_meV_per_atom": 15, "magnetic_order": "ferromagnetic", "kind_of_order_is_decided_in_this_method": false}, "notes_on_the_results": {"notes": ["The remaining notes are on the crystal's structure and ground state.", "The magnetic order is undecided, since the lowest states are too close to rank with confidence."]}, "run_times": {"this_property": ["Our DFT code, r²SCAN+U+rVV10 single point with Bader charges (8 atoms, 240 k-points, spin-polarised): 34 s on 16 vCPUs (AMD EPYC)."]}}